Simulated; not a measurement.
{"formula": "Ca2(CN2)F2", "space_group": "P-3m1", "property": "spin–orbit splittings at the band edges", "method": {"name": "r²SCAN with spin–orbit coupling", "program": "dft", "known_error": "In our tests on 11 semiconductors with no atom heavier than tellurium, r²SCAN's split-off energies were typically 5% under the measured ones (in Carrier and Wei, arXiv:cond-mat/0403409), while its gaps are usually too narrow, and its spin splittings have had only one test against measurement (Sakano et al., arXiv:1205.3005)."}, "notes": ["The bands, and so the gap, were made self-consistent with spin–orbit coupling, with no atom moved.", "The crystal has an inversion, which with time reversal keeps every level twofold, so no band's spins are split.", "The remaining notes are on the crystal's structure and ground state.", "The gap in r²SCAN is typically 20 to 30% too narrow, by our tests."], "structure": {"cell": {"a": 3.751, "c": 8.11}, "sites": [["Ca", "2d", "1/3", "2/3", 0.3005], ["C", "1a", 0, 0, 0], ["N", "2c", 0, 0, 0.1514], ["F", "2d", "1/3", "2/3", 0.5953]], "relaxed_in": "r²SCAN", "starting_structure": "a calculated one, made by putting other elements into a structure from the Materials Project or the Crystallography Open Database and relaxing it with the learned potential PET-OMat"}, "values": {"r²SCAN_gap_without_the_coupling_eV": 4.54, "r²SCAN_gap_with_the_coupling_eV": 4.53, "valence_top_at": "Γ", "conduction_bottom_at": "Γ", "valence_spin_splitting_meV": 0, "valence_spin_splitting_coefficient_α_eV_Å": 0, "conduction_spin_splitting_meV": 0, "conduction_spin_splitting_coefficient_α_eV_Å": 0}, "ground_state": {"method": "r²SCAN", "program": "dft", "energy_above_hull_meV_per_atom": 11, "magnetic_order": "none"}, "notes_on_the_results": {"notes": ["Without the coupling, neither edge is a threefold level that lies clear of the other bands, so no split-off energy is given."]}, "run_times": {"this_property": ["r²SCAN+SOC single point with band energies (7 atoms, 108 k-points, with a search for the band edges over many further k-points): 5 s on 16 vCPUs (AMD EPYC)."]}}